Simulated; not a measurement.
{"formula": "C32H26CoF6N4O6", "space_group": "P-1", "property": "orbital make-up of the electronic states", "method": {"name": "r²SCAN+rVV10, with Löwdin's projections of the states", "program": "our DFT code", "known_error": "In our tests on 61 crystals, our DFT code and VASP agreed within 0.05 eV on a centre and 1 point on a share nine times in ten, but another choice of orbitals often changes a share by 10 to 60% of itself, and typically moves a centre by 0.1 eV, or by 0.3 for an early metal's d and 0.7 for a metal's p."}, "notes": ["Our DFT code projects the states on free atoms' orbitals, made orthogonal by Löwdin's method, and our own script averages over energy, so counts and shares are approximate.", "A shell's centre is the mean energy of the middle 80% of its filled states, over all its element's atoms, and its marks are the means around their 10% and 90% points. Its count includes its share of the bonds, so a formally empty shell has one too.", "Energies are from the valence-band top, and states are counted down to −12 eV. A shell may have gaps between its marks, so its centre is a mean and needn't be a level. Weight in a distant band can pull a mark far out, and the centre too.", "The shares of the highest filled and the lowest empty state are means over any states that are degenerate with them. Those within 0.3 eV can differ, since a flatter band nearby can outweigh that state.", "The rest of the states lies in shells that aren't named, such as most elements' outer s, or in no orbital, as between the atoms. Most metals' empty p shells aren't projected on, so their neighbours' counts and shares take in part of that weight.", "The remaining notes are on the crystal's structure and ground state.", "Without a U, the gap in r²SCAN+rVV10 of a compound with moments on an open d shell can be several times too narrow.", "r²SCAN+rVV10 can choose the wrong magnetic order, or give one to a crystal that really has none."], "caution": "Some of these results are doubtful; see the notes after them.", "values": {"filled_shells": {"N 2p": {"electrons_per_atom": 3.2, "centre_eV": -6.23, "lower_mark_eV": -10.9, "upper_mark_eV": -2.8}, "H 1s": {"electrons_per_atom": 0.6, "centre_eV": -7.37, "lower_mark_eV": -10.8, "upper_mark_eV": -4.5}, "Co 3d": {"electrons_per_atom": 7.2, "centre_eV": -1.82, "lower_mark_eV": -4.9, "upper_mark_eV": -0.1}, "C 2p": {"electrons_per_atom": 2.6, "centre_eV": -6.09, "lower_mark_eV": -10.5, "upper_mark_eV": -2.1}, "O 2p": {"electrons_per_atom": 4.8, "centre_eV": -4.68, "lower_mark_eV": -8.7, "upper_mark_eV": -2.0}, "F 2p": {"electrons_per_atom": 5.0, "centre_eV": -7.34, "lower_mark_eV": -10.7, "upper_mark_eV": -5.7}}, "shares_within_0.3_eV_of_the_valence_band_top_percent": {"Co 3d": 92, "O 2p": 4, "C 2p": 3, "N 2p": 1, "the rest": 1}, "shares_within_0.3_eV_of_the_conduction_band_bottom_percent": {"C 2p": 77, "Co 3d": 10, "O 2p": 7, "F 2p": 1, "the rest": 3}, "shares_of_the_highest_filled_state_percent": {"Co 3d": 88, "C 2p": 5, "O 2p": 5, "N 2p": 2, "the rest": 1}, "shares_of_the_lowest_empty_state_percent": {"C 2p": 75, "Co 3d": 13, "O 2p": 7, "F 2p": 1, "the rest": 4}, "other_spins_edge_below_the_valence_band_top_eV": 0.58, "other_spins_edge_above_the_conduction_band_bottom_eV": 0.06, "top_and_bottom_have_opposite_spins": false}, "structure": {"cell": {"a": 5.434, "b": 11.287, "c": 12.338, "alpha": 96.41, "beta": 86.21, "gamma": 75}, "sites": [["N", "2i", 0.0475, 0.1721, 0.9634], ["N", "2i", 0.2125, 0.3303, 0.9533], ["H", "2i", -0.1831, 0.3343, 0.5573], ["H", "2i", 0.2176, 0.7819, 0.1573], ["H", "2i", -0.0115, 0.4127, 0.8294], ["H", "2i", 0.1833, 0.9398, 0.4237], ["H", "2i", 0.2749, 0.5038, 0.8328], ["H", "2i", 0.2824, 0.8663, 0.5886], ["H", "2i", 0.108, 0.2069, 0.6705], ["H", "2i", 0.22, 0.9285, 0.8153], ["H", "2i", 0.3424, 0.1969, 0.0626], ["H", "2i", 0.5156, 0.6544, 0.8741], ["H", "2i", 0.4438, 0.9572, 0.8832], ["H", "2i", 0.5746, 0.7428, 0.7024], ["H", "2i", 0.3952, 0.1045, 0.7653], ["Co", "1a", 0, 0, 0], ["C", "2i", -0.0676, 0.2411, 0.8864], ["C", "2i", -0.0677, 0.3799, 0.3501], ["C", "2i", 0.033, 0.3386, 0.8784], ["C", "2i", 0.2016, 0.9902, 0.2222], ["C", "2i", 0.0144, 0.2903, 0.526], ["C", "2i", 0.2138, 0.2282, 1.0027], ["C", "2i", 0.1042, 0.3051, 0.4213], ["C", "2i", 0.3717, 0.502, 0.9065], ["C", "2i", 0.3777, 0.9043, 0.3841], ["C", "2i", 0.179, 0.2195, 0.5897], ["C", "2i", 0.417, 0.9263, 0.2806], ["C", "2i", 0.359, 0.4152, 0.977], ["C", "2i", 0.4786, 0.8213, 0.5557], ["C", "2i", 0.511, 0.5869, 0.9294], ["C", "2i", 0.5636, 0.8354, 0.4494], ["C", "2i", 0.3567, 0.2478, 0.3798], ["O", "2i", 0.0204, 0.975, 0.73], ["O", "2i", 0.2579, 1.0007, 0.1214], ["O", "2i", 0.3127, 0.9114, 0.8823], ["F", "2i", -0.1338, 0.3087, 0.2671], ["F", "2i", 0.2863, 0.5475, 0.5958], ["F", "2i", 0.0498, 0.4554, 0.3003]], "relaxed_in": "r²SCAN+rVV10", "starting_structure": "a measured one from the Crystallography Open Database"}, "ground_state": {"method": "r²SCAN+rVV10", "program": "our DFT code", "energy_above_hull_meV_per_atom": 266, "magnetic_order": "ferromagnetic", "kind_of_order_is_decided_in_this_method": false}, "notes_on_the_results": {"notes": ["What a shell has below the lowest energy that is counted, as in the 2s bands of N, O and F, is left out, so its count can be short. That limit may run through a band here, so the marks and centres of N 2p, H 1s, C 2p and F 2p may depend on it.", "The remaining notes are on the crystal's structure and ground state.", "The crystal's relaxation moved far from the starting structure.", "Its volume ends 12% smaller and its cell's c ends 6% shorter than in the measured structure from which it began. The calculation leaves out thermal and zero-point expansion.", "The magnetic order is undecided, since the lowest states are too close to rank with confidence.", "The gap depends on the order: in r²SCAN+rVV10 and on the same k-points, another state, with opposed spins and no net moment, has a gap that is 0.06 eV wider."]}, "run_times": {"this_property": ["Our DFT code, r²SCAN+rVV10 single point with density of states (75 atoms, 45 k-points, 275-point k-mesh for the density of states, spin-polarised): 9.0 min on 16 vCPUs (AMD EPYC)."]}}